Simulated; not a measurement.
{"formula": "SnSe5", "space_group": "C2/m", "property": "infrared spectrum", "method": {"name": "r²SCAN+rVV10, from the harmonic vibrations at Γ and the Born charges, with the response to a field in r²SCAN", "program": "dft", "known_error": "In our tests of r²SCAN on 200 measured infrared and Raman lines of 41 crystals, half of the frequencies were within 1.6% and nine in ten within 7%, soft ones worst, but no intensity was compared with a measurement."}, "notes": ["By symmetry, the optical modes are 4Ag + 2Bg, seen in Raman spectra alone; and 3Au + 6Bu, seen in infrared spectra alone.", "Only a few kinds of bond are examined in naming a mode's motion, so it may also stretch others.", "The lines are at their harmonic, transverse frequencies. Stability away from Γ wasn't calculated. Intensities are areas, averaged over directions and for a mole of the formula as it's written. A relative one has the largest as 100, and is null where symmetry forbids the line. Brackets give the direction of the field that is absorbed. Only the main shares of the kinetic energy are given.", "The values leave out spin–orbit coupling."], "caution": "Some of these results are doubtful; see the notes after them.", "values": {"infrared_active_lines": 9, "strongest_line_cm-1": 20, "its_intensity_km_per_mol": 1651, "total_intensity_km_per_mol": 3441, "highest_polar_longitudinal_frequency_cm-1": 270, "lines": [{"frequency_cm-1": 20, "symmetry": "Au (∥ b)", "relative_intensity": 100, "raman_active": false, "kinetic_energy": "Se 98%", "motion": "stretches Se–Se"}, {"frequency_cm-1": 69, "symmetry": "Bu (⊥ b)", "relative_intensity": 6, "raman_active": false, "kinetic_energy": "Se 66%, Sn 34%"}, {"frequency_cm-1": 85, "symmetry": "Au (∥ b)", "relative_intensity": 3, "raman_active": false, "kinetic_energy": "Se 70%, Sn 30%"}, {"frequency_cm-1": 97, "symmetry": "Bu (⊥ b)", "relative_intensity": 47, "raman_active": false, "kinetic_energy": "Se 68%, Sn 32%"}, {"frequency_cm-1": 121, "symmetry": "Bg", "relative_intensity": null, "raman_active": true, "kinetic_energy": "Se 100%", "motion": "stretches Sn–Se"}, {"frequency_cm-1": 135, "symmetry": "Ag", "relative_intensity": null, "raman_active": true, "kinetic_energy": "Se 100%", "motion": "stretches Sn–Se"}, {"frequency_cm-1": 143, "symmetry": "Bu (⊥ b)", "relative_intensity": 12, "raman_active": false, "kinetic_energy": "Se 84%, Sn 16%", "motion": "stretches Se–Se and Sn–Se"}, {"frequency_cm-1": 144, "symmetry": "Bg", "relative_intensity": null, "raman_active": true, "kinetic_energy": "Se 100%"}, {"frequency_cm-1": 148, "symmetry": "Ag", "relative_intensity": null, "raman_active": true, "kinetic_energy": "Se 100%"}, {"frequency_cm-1": 159, "symmetry": "Au (∥ b)", "relative_intensity": 22, "raman_active": false, "kinetic_energy": "Se 54%, Sn 46%", "motion": "stretches Sn–Se"}, {"frequency_cm-1": 165, "symmetry": "Ag", "relative_intensity": null, "raman_active": true, "kinetic_energy": "Se 100%"}, {"frequency_cm-1": 168, "symmetry": "Bu (⊥ b)", "relative_intensity": 14, "raman_active": false, "kinetic_energy": "Se 82%, Sn 18%", "motion": "stretches Sn–Se"}, {"frequency_cm-1": 181, "symmetry": "Ag", "relative_intensity": null, "raman_active": true, "kinetic_energy": "Se 100%"}, {"frequency_cm-1": 225, "symmetry": "Bu (⊥ b)", "relative_intensity": 0, "raman_active": false, "kinetic_energy": "Se 68%, Sn 32%", "motion": "stretches Se–Se and Sn–Se"}, {"frequency_cm-1": 265, "symmetry": "Bu (⊥ b)", "relative_intensity": 5, "raman_active": false, "kinetic_energy": "Se 79%, Sn 21%", "motion": "stretches Se–Se"}]}, "structure": {"cell": {"a": 12.601, "b": 3.793, "c": 6.462, "beta": 100.25}, "sites": [["Sn", "2a", 0, 0, 0], ["Se", "2d", 0, 0.5, 0.5], ["Se", "4i", 0.127, 0, 0.3845], ["Se", "4i", 0.372, 0, 0.1244]], "relaxed_in": "r²SCAN+rVV10", "starting_structure": "a calculated one from the Open Quantum Materials Database"}, "ground_state": {"method": "r²SCAN+rVV10", "program": "dft", "energy_above_hull_meV_per_atom": 102, "magnetic_order": "none"}, "notes_on_the_results": {"notes": ["The Born charges, as means over directions and each element's atoms, are 4.15 for Sn and −0.83 for Se. A line's dipole needn't follow from the mean Born charges, since their principal values run from 0.89 to 6.73 for Sn and from −5.25 to 9.42 for Se.", "The polar mode at 20 cm⁻¹ is so soft that a small error in the forces would move it far.", "The lowest vibration at Γ, at 20 cm⁻¹, is too near zero to tell whether the crystal would distort.", "The remaining notes are on the crystal's structure and ground state.", "The crystal's relaxation began in space group P-1 with 6 atoms in the primitive cell, and ended within 0.03 Å of the higher symmetry of space group C2/m.", "In r²SCAN+rVV10, a gap as narrow as this crystal's is often half the real one, or less."]}, "run_times": {"this_property": ["r²SCAN+rVV10 finite-difference Γ-point phonons with their ground state, 2 runs (6 atoms): 81 s (168 k-points) and 4.2 min (616 k-points) on 16 vCPUs (AMD EPYC).", "r²SCAN DFPT permittivity and Born charges with their ground state (6 atoms, 168 k-points, 1,008-point k-mesh for the density and further k-points of its own for the field's response): 3.5 min on 16 vCPUs (AMD EPYC).", "Together these used 2.4 vCPU-hours."]}}